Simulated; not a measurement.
{"formula": "C22H16CuN10O6", "space_group": "P-1", "property": "Bader charges", "method": {"name": "r²SCAN+rVV10, with Bader's analysis of the density", "program": "our DFT code", "known_error": "In our tests on over 100 crystals, our DFT code's and VASP's mean charges of an element differed by 0.01 e in the median, and by about 0.3 e at most, in perchlorates, where our DFT code's match a calculation with all the electrons."}, "notes": ["Sites are numbered by element in the order of the structure's list, and are given only where an element's atoms differ by 0.05 e or more.", "A Bader charge is not an oxidation state: in a salt it's usually smaller, and in an alloy it also counts how the atoms share the space.", "Our own script averages the atoms' charges, and gives any maximum of the density on a bond between two like atoms of a non-metal or metalloid to those atoms.", "The remaining notes are on the crystal's structure and ground state.", "Without a U, the gap in r²SCAN+rVV10 of a compound with moments on an open d shell can be several times too narrow.", "r²SCAN+rVV10 can choose the wrong magnetic order, or give one to a crystal that really has none."], "caution": "The crystal's structure or ground state is in some doubt; see the notes after the results.", "values": {"mean_charges_e": {"Cu": 1.19, "C": 0.21, "O": -0.59, "N": -0.43, "H": 0.12}, "charges_of_unlike_sites_e": {"C1": -0.02, "C2": 0.54, "C3": 0.0, "C4": 0.02, "C5": 0.51, "C6": -0.01, "C7": -0.01, "C8": 0.36, "C9": 0.51, "C10": 0.04, "C11": 0.36, "O1": -0.62, "O2": -0.58, "O3": -0.56, "N1": -1.3, "N2": -0.71, "N3": 0.87, "N4": -0.07, "N5": -0.92, "H1": 0.08, "H2": 0.12, "H3": 0.07, "H4": 0.19, "H5": 0.11, "H6": 0.14, "H7": 0.14, "H8": 0.14}, "mean_basin_volumes_Å3": {"Cu": 10.1, "C": 10.0, "O": 16.1, "N": 10.6, "H": 5.7}}, "structure": {"cell": {"a": 6.95, "b": 8.857, "c": 9.724, "alpha": 76.06, "beta": 76.04, "gamma": 67.52}, "sites": [["Cu", "1a", 0, 0, 0], ["C", "2i", 0.0363, 0.4441, 0.1828], ["C", "2i", 0.1321, 0.7394, 0.8333], ["C", "2i", 0.1365, 0.6084, 0.7758], ["C", "2i", 0.1746, 0.1439, 0.4858], ["C", "2i", 0.197, 0.2397, 0.0296], ["C", "2i", 0.2063, 0.3665, 0.0854], ["C", "2i", 0.2353, 0.2728, 0.5023], ["C", "2i", 0.288, 0.0467, 0.3841], ["C", "2i", 0.293, 0.8141, 0.7925], ["C", "2i", 0.4087, 0.3039, 0.4168], ["C", "2i", 0.4742, 0.7968, 0.6873], ["O", "2i", 0.1377, 0.8336, 0.2149], ["O", "2i", 0.375, 0.6792, 0.3476], ["O", "2i", 0.3886, 0.6162, 0.1417], ["N", "2i", 0.0323, 0.1872, 0.0689], ["N", "2i", 0.2668, 0.9407, 0.8573], ["N", "2i", 0.3026, 0.7082, 0.2338], ["N", "2i", 0.4128, 0.0078, 0.8035], ["N", "2i", 0.4607, 0.0785, 0.3006], ["H", "2i", 0.0384, 0.5472, 0.2231], ["H", "2i", 0.0377, 0.1221, 0.5558], ["H", "2i", 0.1427, 0.3477, 0.5844], ["H", "2i", 0.2585, 0.9435, 0.363], ["H", "2i", 0.2746, 0.5472, 0.7033], ["H", "2i", 0.324, 0.179, 0.9503], ["H", "2i", 0.3424, 0.4054, 0.0491], ["H", "2i", 0.4538, 0.404, 0.4271]], "relaxed_in": "r²SCAN+rVV10", "starting_structure": "a measured one from the Crystallography Open Database"}, "ground_state": {"method": "r²SCAN+rVV10", "program": "our DFT code", "energy_above_hull_meV_per_atom": 400, "magnetic_order": "ferromagnetic", "kind_of_order_is_decided_in_this_method": false}, "notes_on_the_results": {"notes": ["The remaining notes are on the crystal's structure and ground state.", "The magnetic order is undecided, since the lowest states are too close to rank with confidence."]}, "run_times": {"this_property": ["Our DFT code, r²SCAN+rVV10 single point with Bader charges (55 atoms, 96 k-points, spin-polarised): 4.2 min on 16 vCPUs (Intel Xeon)."]}}